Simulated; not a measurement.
{"title": "Dissociative adsorption, on bare MgO(100): TiCl₄ dissociates at its bond to Cl", "sort": "dissociative adsorption", "process": "Steps of this sort occur in chemical vapour and atomic layer deposition. These molecules and this surface are one of many combinations that were calculated for comparison, and need not be a working process.", "equation": "TiCl₄ → TiCl₃* + Cl*", "notation": "A star marks what is bound to the surface.", "surface": "bare MgO(100)", "molecules": ["TiCl₄, titanium tetrachloride"], "series": [{"series": "on several surfaces: TiCl₄ dissociates at its bond to Cl", "what_changes": "the surface", "here": "bare MgO(100)"}, {"series": "on bare MgO(100): MCl₄ dissociates at its bond to Cl", "what_changes": "the central atom M", "here": "Ti"}, {"series": "on bare MgO(100): TiL₄ dissociates at its bond to L", "what_changes": "the ligand L", "here": "Cl"}], "method": {"slab": "The slab was cut from the bulk crystal, with 3 planes, of which the lowest is held. Its back is bare and relaxed. The cell has r²SCAN+rVV10's own lattice constants. For this record DFT relaxed all but the 32 held atoms of the slab's 96 (Mg₄₈O₄₈), in a periodic cell of 11.87 by 11.87 Å at 90° (1.41 nm²) that is 22.5 Å high.", "dft": "Plane-wave PAW DFT in our DFT code, with a cutoff of 540 eV (around which the plane waves fade out), the Γ point alone, Gaussian smearing of 0.01 eV and a dipole correction. Each gas is one molecule in a box, at the same cutoff. Structures were converged on r²SCAN+rVV10's own forces, to 0.03 eV/Å unless a doubt says otherwise, by our optimiser, in which a learned potential only chooses the next point. Each energy is then a single point with a search for lower electronic states, magnetic ones included. The values in HSE06-D3(BJ), rev-vdW-DF2, RPBE and ωB97M-V are such single points on r²SCAN+rVV10's structures, and not those methods' own minima or saddles. RPBE has no dispersion term, so can put a state that dispersion binds, as it does a large adsorbed molecule, far too high.", "search": "Paths were searched with the potential PET-MAD (PET-MAD-S 1.6, learned from r²SCAN without spin), with D3(BJ) added. From 2 choices of reacting atoms it relaxed 197 poses with the bonds half made, tried to climb from 11 of them to saddles, and drove the bonds from 52 other starts, and found 53 paths, repeats included. A second learned potential made 73 further searches for saddles and relaxed 200 poses of the adsorbed gas. One of the lowest paths was then tried in DFT. Each saddle has a negative curvature in DFT, and was followed down on both sides. A lower path, or another reaction altogether, may exist. Any barrier between the gas and the path's start wasn't searched for in DFT.", "zero_point_terms": "They are harmonic, from the vibrations of 15 atoms at and around the reacting bonds, with all the others held. Each is for r²SCAN+rVV10's own states, and needn't suit a method whose value is between others.", "warnings": "The optimiser's points go through the program's interface for dynamics, which can warn of a trajectory's energy whenever the search jumps to an unrelated structure. A real change of electronic state at a given structure shows against its single point, and is then listed as a doubt."}, "known_errors": ["This sort of step missed our check against measurements. Against 2 measured activation energies of water's and methanol's sticking on Si(001), with zero-point terms added, r²SCAN+rVV10 was off by 0.45 eV on average (123% of their mean size), and too low in each. On the same structures the error was 0.27 eV (74%) in HSE06-D3(BJ), 0.33 eV (92%) in rev-vdW-DF2, 0.15 eV (40%) in RPBE. An apparent activation energy of sticking is only a rough measure of the saddle's energy from the gas. No precursor was checked.", "In 97 random steps of this kind, searched with one potential, a second search with twice the tries found a path more than 0.1 eV lower, or one with no barrier, in 16, where barriers averaged 0.9 eV. Three slower ones hadn't ended, and neither search can find a mechanism that wasn't among its routes.", "On our structures, mostly of non-metals, VASP's single points repeated 133 of r²SCAN+rVV10's barriers to 0.008 eV on average (1% of their mean size), and 159 reaction energies to 0.012 eV (1%). A finer k-mesh moved such values by under 0.01 eV on average (under 1%), and by 0.17 eV at most.", "Energies are electronic ones, extrapolated to no smearing, with no zero-point, thermal or entropy terms and no spin–orbit coupling. They hold for this slab and coverage, and the slab's size wasn't varied for this case."], "reacting_bonds": {"site_and_mechanism": "with the molecule's Ti brought to an O atom bonded to five Mg, and its Cl to a Mg atom bonded to five O, across the bond between those", "bonds_to_form": ["Ti97–O90", "Cl98–Mg74"], "bonds_to_break": ["Ti97–Cl98"], "bonds_free_to_break_or_stay": ["O90–Mg74"]}, "outcome": "One saddle was found on the path. After that the atoms had to be dragged into the product's bonding, and fell out of it when they were let go, so the path's end is no minimum.", "values": [{"quantity": "barrier, for a part of the step", "definition": "The energy of the saddle less that of the path's start.", "eV": null}, {"quantity": "saddle's energy from the gas, for a part of the step", "definition": "The energy of the saddle less that of the reactants apart. It's negative where the saddle lies below the gas's level.", "eV": null}, {"quantity": "adsorption energy", "definition": "The energy of the path's start less that of the reactants apart. It's negative where the gas binds. The value includes a change of the surface's own, in which Mg42–O90 parted. Only places near the reacting sites were searched.", "eV": {"r²SCAN+rVV10": -2.31, "HSE06-D3(BJ)": -2.84, "rev-vdW-DF2": -1.89, "RPBE": -0.7, "ωB97M-V": -2.41}, "agreement": "The slab's 4 methods with dispersion agree on the sign, and span 0.95 eV, or 41% of r²SCAN+rVV10's value. RPBE, without dispersion, has the same sign as r²SCAN+rVV10.", "zero_point_term_to_add_eV": {"r²SCAN+rVV10": 0.02}}, {"quantity": "reaction energy to the lowest product found", "definition": "The same equation's energy, to the lowest product of a separate search over sites and conformers, which a learned potential proposed and DFT relaxed. No path to that product was calculated. Its route or site, before it relaxed: with the molecule's Ti brought to an O atom bonded to five Mg, and its Cl to a Mg atom bonded to five O, across the bond between those. In it Mg74 is bonded to O85, O86, O89, Cl99 and O58; O90 is bonded to Ti97, Mg79 and Mg78; Ti97 is bonded to O90, O94, Cl98, Cl101 and Cl100; Cl99 is bonded to Mg74.", "eV": null}], "notes": ["Where two minima follow each other on the path, the saddle between them wasn't located. They can differ in conformation or in bonding.", "No rate is given, since the barrier or the vibrations that were calculated don't support one."], "states": {"about": "All of these are r²SCAN+rVV10's, unless a key names another method. An atom's number is its place in the cell, and a bonded neighbour is any atom within about 1.3 times the sum of the covalent radii, which at a saddle can be a mere contact. Energies count from the surface before the step, with any arriving gas far away. An imaginary wavenumber is from DFT's curvature along a direction that the optimiser's model gave, so its size is a lower limit. A slab's gap and edges are those of the whole thin slab at its k-points, surface states and underside included, so they aren't the material's own. Where a molecule has no bound empty level, its LUMO is a state of its box. The dipole is the whole cell's, and is positive where its positive end is on top.", "in_order": [{"state": "the surface before the step", "is": "a minimum", "lengths_Å": {"O90–Mg74": 2.1}, "bonded_neighbours_Å": {"Mg74": "O58 2.08, O90 2.10, O89 2.10, O85 2.10, O86 2.10", "O90": "Mg74 2.10, Mg79 2.10, Mg78 2.10, Mg75 2.10, Mg42 2.12"}, "bader_charges_e": {"Mg74": 1.74, "O90": -1.74}, "gap_eV": {"r²SCAN+rVV10": 4.09, "HSE06-D3(BJ)": 4.89}, "band_edges_from_the_vacuum_eV": {"r²SCAN+rVV10": {"highest_filled": -5.45, "lowest_empty": -1.36}, "HSE06-D3(BJ)": {"highest_filled": -6.1, "lowest_empty": -1.22}}, "dipole_e_Å": 0.0}, {"state": "the arriving gas", "is": "a molecule of TiCl₄", "lengths_Å": {"Ti97–Cl98": 2.17}, "bonded_neighbours_Å": {"Ti97": "Cl101 2.17, Cl98 2.17, Cl99 2.17, Cl100 2.17", "Cl98": "Ti97 2.17"}, "bader_charges_e": {"Ti97": 2.03, "Cl98": -0.51}, "homo_lumo_gap_eV": {"r²SCAN+rVV10": 4.07, "HSE06-D3(BJ)": 5.11}}, {"state": "the path's start", "is": "a minimum", "energy_eV": -2.31, "lengths_Å": {"Ti97–O90": 1.77, "Cl98–Mg74": 4.16, "Ti97–Cl98": 2.32, "O90–Mg74": 2.31}, "bonded_neighbours_Å": {"Mg74": "O85 1.99, O89 2.10, O86 2.10, O58 2.14, O90 2.31, Cl100 2.65", "O90": "Ti97 1.77, Mg74 2.31, Mg78 2.31, Mg79 2.31, Mg75 2.31", "Ti97": "O90 1.77, Cl99 2.32, Cl98 2.32, Cl100 2.32, Cl101 2.32", "Cl98": "Ti97 2.32, Mg75 2.65"}, "bader_charges_e": {"Mg74": 1.75, "O90": -1.35, "Ti97": 2.11, "Cl98": -0.66, "sum over the atoms from the gas": -0.54}, "gap_eV": {"r²SCAN+rVV10": 2.04, "HSE06-D3(BJ)": 3.23}, "dipole_e_Å": -0.81, "other_bonds_since_the_reactants": "Mg74–Cl100, Mg75–Cl98, Mg78–Cl99 and Mg79–Cl101 formed, and Mg42–O90 parted"}, {"state": "the saddle", "is": "a saddle", "energy_eV": -1.35, "lengths_Å": {"Ti97–O90": 1.94, "Cl98–Mg74": 3.18, "Ti97–Cl98": 2.27, "O90–Mg74": 2.3}, "angles_deg": {"Cl98–Ti97–O90": 89, "Mg74–O90–Ti97": 110, "Ti97–Cl98–Mg74": 77, "O90–Mg74–Cl98": 63}, "imaginary_wavenumber_per_cm": 53, "bonded_neighbours_Å": {"Mg74": "O85 2.03, O86 2.09, O89 2.09, O58 2.12, O90 2.30", "O90": "Ti97 1.94, Mg78 2.27, Mg79 2.28, Mg74 2.30, Mg75 2.30", "Ti97": "O90 1.94, Cl98 2.27, Cl100 2.27, Cl101 2.27, Cl99 2.27", "Cl98": "Ti97 2.27"}, "bader_charges_e": {"Mg74": 1.75, "O90": -1.5, "Ti97": 2.1, "Cl98": -0.63, "sum over the atoms from the gas": -0.37}, "gap_eV": {"r²SCAN+rVV10": 2.5, "HSE06-D3(BJ)": 3.67}, "dipole_e_Å": -1.14, "other_bonds_since_the_reactants": "Mg78–Cl99 and Mg79–Cl101 formed, and Mg42–O90 parted"}, {"state": "intermediate 1", "is": "a minimum", "energy_eV": -2.31, "lengths_Å": {"Ti97–O90": 1.77, "Cl98–Mg74": 2.65, "Ti97–Cl98": 2.32, "O90–Mg74": 2.31}, "other_bonds_since_the_reactants": "Mg75–Cl100, Mg78–Cl99 and Mg79–Cl101 formed, and Mg42–O90 parted"}, {"state": "the path's end", "is": "no minimum, but the point to which the atoms were dragged", "energy_eV": -1.53, "lengths_Å": {"Ti97–O90": 1.75, "Cl98–Mg74": 2.46, "Ti97–Cl98": 3.04, "O90–Mg74": 2.44}, "other_bonds_since_the_reactants": "Mg75–Cl100, Mg78–Cl99 and Mg79–Cl101 formed, and Mg42–O90 parted"}]}, "structures": {"about": "Positions in Å of the reacting groups and the atoms that hold them, with the vacuum along +z. The slab is periodic in its plane, so two bonded atoms may be printed a cell apart. The minima and saddles are r²SCAN+rVV10's.", "the path's start": "O58 5.94 2.98 8.17; Mg74 5.80 2.85 10.30; Mg75 5.80 6.04 10.30; Mg78 8.99 2.85 10.30; Mg79 9.00 6.04 10.30; O85 4.39 1.44 10.20; O86 4.44 4.44 10.21; O89 7.40 1.48 10.21; O90 7.40 4.44 10.77; Ti97 7.40 4.44 12.54; Cl98 5.79 6.06 12.95; Cl99 9.01 2.83 12.95; Cl100 5.79 2.83 12.95; Cl101 9.01 6.06 12.95", "the saddle": "O58 5.94 2.99 8.16; Mg74 5.84 2.90 10.28; Mg75 5.84 5.98 10.28; Mg78 8.96 2.88 10.32; Mg79 8.96 6.01 10.32; O85 4.41 1.47 10.24; O86 4.44 4.44 10.16; O89 7.38 1.49 10.21; O90 7.43 4.44 10.92; Ti97 7.60 4.44 12.86; Cl98 5.34 4.44 13.01; Cl99 8.87 2.55 12.84; Cl100 7.69 4.44 15.13; Cl101 8.87 6.33 12.84"}, "run_times": ["search for the step's paths with the learned potential PET-MAD and D3(BJ) (101 atoms): 1,813 s on 16 vCPUs (Intel Xeon).", "first guesses at the step's saddles with the learned potential PET-MAD and D3(BJ) (101 atoms): 365 s on 16 vCPUs (AMD EPYC).", "searches for saddles and their ends with a learned potential, and not DFT, 2 runs (101 atoms): 8 to 35 s each on one shared H100.", "relaxations with a learned potential, and not DFT, 2 runs (101 atoms): 14 to 35 s each on one shared H100.", "checks of the proposed structures with the learned potential PET-MAD and D3(BJ), 2 runs (101 atoms): 18 to 21 s each on 8 vCPUs (AMD EPYC, Intel Xeon).", "r²SCAN+rVV10 relaxation in our DFT code, with the learned potential PET-MAD choosing the steps, 4 runs (96 to 101 atoms): 34 to 151 s each on 16 vCPUs (AMD EPYC, Intel Xeon).", "r²SCAN+rVV10 single point in our DFT code, with a search for lower electronic states, 8 runs (96 to 101 atoms): 57 to 193 s each on 16 vCPUs (AMD EPYC, Intel Xeon, Intel Xeon 6975P-C).", "r²SCAN+rVV10 relaxation of a molecule in our DFT code, with the learned potential PET-MAD choosing the steps (5 atoms): 19 s on 8 vCPUs (AMD EPYC).", "r²SCAN+rVV10 single point of a molecule in our DFT code, with a search for lower electronic states (5 atoms): 27 s on 8 vCPUs (AMD EPYC).", "r²SCAN+rVV10 search for saddles and their ends in our DFT code, with the learned potential PET-MAD choosing the steps (101 atoms): 789 s on 16 vCPUs (AMD EPYC).", "search for the lowest product with the learned potential PET-MAD and D3(BJ) (101 atoms): 289 s on 16 vCPUs (AMD EPYC).", "rev-vdW-DF2 single point in our DFT code, with a search for lower electronic states, 2 runs (96 to 101 atoms): 43 to 45 s each on 16 vCPUs (Intel Xeon, Intel Xeon 6975P-C).", "RPBE single point in our DFT code, with a search for lower electronic states, 2 runs (96 to 101 atoms): 31 to 77 s each on 16 vCPUs (AMD EPYC, Intel Xeon).", "HSE06-D3(BJ) single point in our DFT code, with a search for lower electronic states (101 atoms): 14 s on one H100.", "ωB97M-V single point in our DFT code, with a search for lower electronic states (101 atoms): 24 s on one H100.", "rev-vdW-DF2 single point of a molecule in our DFT code, with a search for lower electronic states (5 atoms): 17 s on 8 vCPUs (AMD EPYC).", "RPBE single point of a molecule in our DFT code, with a search for lower electronic states (5 atoms): 7 s on 8 vCPUs (AMD EPYC).", "HSE06-D3(BJ) single point of a molecule in our DFT code, with a search for lower electronic states (5 atoms): 30 s on 8 vCPUs (AMD EPYC).", "ωB97M-V single point of a molecule in our DFT code, with a search for lower electronic states (5 atoms): 73 s on 8 vCPUs (AMD EPYC).", "HSE06-D3(BJ) single point in our DFT code, with a search for lower electronic states (96 atoms): 11 s on one H200.", "ωB97M-V single point in our DFT code, with a search for lower electronic states (96 atoms): 16 s on one H200.", "rev-vdW-DF2 single points on 2 structures in our DFT code, with a search for lower electronic states (101 atoms): 58 s on 16 vCPUs (AMD EPYC).", "RPBE single points on 2 structures in our DFT code, with a search for lower electronic states (101 atoms): 71 s on 16 vCPUs (AMD EPYC).", "HSE06-D3(BJ) single points on 2 structures in our DFT code, with a search for lower electronic states (101 atoms): 27 s on one H100.", "ωB97M-V single points on 2 structures in our DFT code, with a search for lower electronic states (101 atoms): 46 s on one H100.", "r²SCAN+rVV10 force constants by finite differences in our DFT code (5 atoms): 121 s on 8 vCPUs (AMD EPYC).", "r²SCAN+rVV10 force constants by finite differences in our DFT code, 3 runs (96 to 101 atoms): 374 to 1,456 s each on 16 vCPUs (AMD EPYC, Intel Xeon)."]}